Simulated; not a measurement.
{"formula": "Y2Ru12Si7", "space_group": "P-6", "property": "Bader charges", "method": {"name": "r²SCAN, with Bader's analysis of the density", "program": "our DFT code", "known_error": "In our tests on over 100 crystals, our DFT code's and VASP's mean charges of an element differed by 0.01 e in the median, and by about 0.3 e at most, in perchlorates, where our DFT code's match a calculation with all the electrons."}, "notes": ["Sites are numbered by element in the order of the structure's list, and are given only where an element's atoms differ by 0.05 e or more.", "A Bader charge is not an oxidation state: in a salt it's usually smaller, and in an alloy it also counts how the atoms share the space.", "Our own script averages the atoms' charges, and gives any maximum of the density on a bond between two like atoms of a non-metal or metalloid to those atoms.", "Electrons between the atoms, as in an electride, count as an atom's unless the density has a maximum there."], "structure": {"cell": {"a": 9.531, "c": 3.929}, "sites": [["Y", "1a", 0, 0, 0], ["Y", "1d", "1/3", "2/3", 0.5], ["Ru", "3j", 0.0966, 0.3901, 0], ["Ru", "3j", 0.3907, 0.2091, 0], ["Ru", "3k", 0.0498, 0.7644, 0.5], ["Ru", "3k", 0.5566, 0.1257, 0.5], ["Si", "1e", "2/3", "1/3", 0], ["Si", "3j", 0.0721, 0.6245, 0], ["Si", "3k", 0.2699, 0.0423, 0.5]], "relaxed_in": "r²SCAN", "starting_structure": "a calculated one from the Alexandria database"}, "values": {"mean_charges_e": {"Y": 1.78, "Ru": -0.63, "Si": 0.57}, "charges_of_unlike_sites_e": {"Ru1": -0.83, "Ru2": -0.83, "Ru3": -0.7, "Ru4": -0.17, "Si1": 1.18, "Si2": 0.51, "Si3": 0.44}, "mean_basin_volumes_Å3": {"Y": 14.3, "Ru": 16.8, "Si": 11.2}}, "ground_state": {"method": "r²SCAN", "program": "our DFT code", "energy_above_hull_meV_per_atom": 40, "magnetic_order": "none"}, "run_times": {"this_property": ["Our DFT code, r²SCAN single point with Bader charges (21 atoms, 351 k-points): 59 s on 16 vCPUs (Intel Xeon)."]}}